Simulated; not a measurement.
{"formula": "Pt5TlP", "space_group": "P4/mmm", "property": "relaxed structure and formation energy", "method": {"name": "r²SCAN", "program": "our DFT code", "known_error": "On alloys and other crystals with few anions or none in our tests, it missed measured formation enthalpies by 0.05 eV per atom and volumes by 1.5% on average. Its competing phases and elements may have used one too. Put on one zero, their energies agreed within 0.13 meV per atom in nine of ten, but about one magnetic run in fifty ended in another state."}, "notes": ["A learned potential took the relaxation's first steps, and DFT finished it. No distortion of lower symmetry was looked for, except any that an order of spins or orbitals brings, so the crystal may be unstable against one.", "The values with spin–orbit coupling rest on a further run, with no atom moved. All the others leave it out. In our tests on six compounds, our DFT code and VASP differed by 0.01 eV per atom on average in the coupling's effect on the formation energy.", "The hull is built from a list of measured and predicted phases of these elements, in the same method. Most of those were relaxed by a learned potential and then loosely by DFT, which in a few left the potential's cell as it was.", "In our tests the cohesive energies of 22 transition metals missed by 0.4 eV per atom on average, and a compound carries its elements' errors in proportion.", "Without spin–orbit coupling, which lowers free atoms of Tl, Pb, Bi and Po, the cohesive energy is too high.", "The states at the Fermi level are averaged over about 0.1 eV.", "A label such as Pt1 counts that element's sites, in the structure's order.", "Our list of phases has no other structure of this formula, so none was compared."], "values": {"formation_energy_eV_per_atom": -0.288, "energy_above_hull_meV_per_atom": 0, "cohesive_energy_eV_per_atom": 5.13, "band_gap_eV": 0.0, "states_at_fermi_level_per_eV_per_atom": 0.19, "unenhanced_sommerfeld_coefficient_mJ_per_K2_per_mol_of_atoms": 0.46, "density_g_per_cm3": 17.82, "volume_Å3_per_atom": 16.11, "magnetic_order": "none", "formation_energy_with_spin_orbit_eV_per_atom": -0.243, "band_gap_with_spin_orbit_eV": 0.0, "states_at_fermi_level_with_spin_orbit_per_eV_per_atom": 0.2, "dimensions_of_bonding": 3, "is_polar": false, "nearest_neighbours_Å": {"Pt–P": 2.43, "Pt–Tl": 2.81}, "neighbours": {"Pt1": "4 Tl at 2.81 Å and 8 Pt at 2.94 Å [cuboctahedron]", "Pt2": "2 P at 2.43 Å (109° apart), 7 Pt (4 at 2.81, 1 at 2.82 and 2 at 2.94 Å) and 2 Tl at 2.94 Å", "Tl": "12 Pt (4 at 2.81 and 8 at 2.94 Å) [cuboctahedron]", "P": "8 Pt at 2.43 Å [PPt₈ cube]"}, "shortest_distances_of_other_pairs_Å": {"Tl–Tl": 3.97}, "lowest_mixture_of_other_formulas": [{"formula": "Pt5P2", "space_group": "C2/c", "share_of_atoms": 0.5, "formation_energy_eV_per_atom": -0.445, "structure_is_from": "the Materials Project"}, {"formula": "Pt3Tl2", "space_group": "P6_3/mmc", "share_of_atoms": 0.357, "formation_energy_eV_per_atom": -0.158, "structure_is_from": "the Materials Project"}, {"formula": "Pt", "share_of_atoms": 0.143}], "energy_above_that_mixture_meV_per_atom": -9}, "structure": {"cell": {"a": 3.971, "c": 7.153}, "sites": [["Pt", "1a", 0, 0, 0], ["Pt", "4i", 0, 0.5, 0.3032], ["Tl", "1c", 0.5, 0.5, 0], ["P", "1b", 0, 0, 0.5]], "relaxed_in": "r²SCAN", "before_relaxation": {"source": "a calculated one from the Materials Project", "space_group": "P4/mmm", "cell": {"a": 3.976, "c": 7.154}, "sites": [["Pt", "1a", 0, 0, 0], ["Pt", "4i", 0, 0.5, 0.303], ["Tl", "1c", 0.5, 0.5, 0], ["P", "1b", 0, 0, 0.5]]}}, "notes_on_the_results": {"notes": ["The formation energy is relative to fcc Pt, hcp Tl and black P (measured enthalpies start from red P or else from white P, which lies higher).", "The relaxed crystal is itself among the listed phases, one from the Materials Project, and the Materials Project or the COD lists a sample in its space group.", "No lower state came from starting with parallel spins.", "Its electrons could fill whole bands, but these overlap the next by at least 1.48 eV."]}, "run_times": {"relaxation_and_ground_state": ["Our DFT code, r²SCAN single point, 5 runs (7 atoms): from 7 s (72 k-points, spin-polarised) to 12 s (810 k-points) on 4 vCPUs, summing to 44 s.", "Our DFT code, r²SCAN relaxation (7 atoms, 384 k-points, 5 steps): 12 s on 4 vCPUs (AMD EPYC).", "Our DFT code, r²SCAN single point with band energies (7 atoms, 384 k-points, bands at 175 k-points): 21 s on 4 vCPUs (Intel Xeon).", "Our DFT code, r²SCAN single point with density of states (7 atoms, 216 k-points, 1,728-point k-mesh for the density of states): 12 s on 4 vCPUs (AMD EPYC).", "Our DFT code, r²SCAN+SOC single point with density of states (7 atoms, 216 k-points, 1,728-point k-mesh for the density of states): 14 s on 16 vCPUs (AMD EPYC).", "Together these used 9.7 vCPU-minutes."]}}